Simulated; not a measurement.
{"formula": "CoNb4Te4", "space_group": "Pbam", "property": "altermagnetism and spin splitting", "method": {"name": "r²SCAN+rVV10", "program": "dft", "known_error": "Its classing of a given order agreed with a second analysis for all 137 antiferromagnets in our tests, so it is as sure as the calculated order and structure."}, "notes": ["The values leave out spin–orbit coupling.", "The remaining notes are on the crystal's structure and ground state.", "r²SCAN+rVV10 can give a metal moments that are too large, or that the real one lacks, and can choose the wrong order."], "structure": {"cell": {"a": 10.575, "b": 18.343, "c": 4.823}, "sites": [["Co", "4e", 0, 0, 0.25], ["Nb", "4g", 0.0649, 0.1204, 0], ["Nb", "4g", 0.2108, 0.964, 0], ["Nb", "4h", 0.1031, 0.8892, 0.5], ["Nb", "4h", 0.1942, 0.06, 0.5], ["Te", "4g", 0.1673, 0.6022, 0], ["Te", "4g", 0.1746, 0.8114, 0], ["Te", "4h", 0.1069, 0.2065, 0.5], ["Te", "4h", 0.142, 0.4365, 0.5]], "relaxed_in": "r²SCAN+rVV10", "starting_structure": "a calculated one from the Materials Cloud three-dimensional crystals database, as copied in the data set Massive Atomic Diversity"}, "values": {"is_altermagnet": false, "largest_spin_moment_within_a_sphere_μB": 1.32}, "ground_state": {"method": "r²SCAN+rVV10", "program": "dft", "energy_above_hull_meV_per_atom": 0, "magnetic_order": "antiferromagnetic"}, "notes_on_the_results": {"notes": ["In the calculated order, spins are opposed in all of the Co–Co pairs at 2.41 Å. The real crystal's pattern can be another.", "It isn't an altermagnet, since an inversion takes one spin's atoms to the other's, which makes the two spins' bands the same at every k-point. None of the orders that were searched is one."]}}